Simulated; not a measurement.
{"formula": "CrPTeS3", "space_group": "C2/m", "property": "electric field gradients and quadrupole couplings", "method": {"name": "r²SCAN+rVV10", "program": "dft", "known_error": "In our tests on 74 crystals, none a known magnet or with a U, 83 quadrupole couplings lay typically 10% from the measured ones, but small ones can be far off, and in four salts with nearly degenerate d orbitals Fe's Mössbauer splittings were mostly 1.6 to 3 times too large."}, "notes": ["The gradients are for atoms at rest. Vzz is the tensor's principal value of largest size. A coupling is the size of eQVzz/h, for the isotope's tabulated quadrupole moment Q (Stone, IAEA, INDC(NDS)-0833, 2021). A site's number counts its element's sites in the structure's order.", "Spin–orbit coupling is left out, which can move the gradients at and beside Te. In our tests it moved some heavy elements' by next to nothing, and Bi's in Bi₂Se₃ by over half.", "The gradients are those of the magnetic state, whose order, uneven filling of the orbitals or slight distortion can give a site a gradient or an asymmetry that the structure's symmetry forbids. Where it makes a site's atoms differ, the largest is given. An NQR line leaves out the hyperfine field of that order, which would split it.", "The remaining notes are on the crystal's structure and ground state.", "Without a U, the gap in r²SCAN+rVV10 of a compound with moments on an open d shell can be several times too narrow.", "r²SCAN+rVV10 can choose the wrong magnetic order, or give one to a crystal that really has none."], "values": {"sites": {"Cr": {"Vzz_1e21_V_per_m2": -2.83, "asymmetry": 0.15, "isotope": "53Cr", "quadrupole_coupling_size_MHz": 10.3, "highest_NQR_line_MHz": 5.16}, "P": {"Vzz_1e21_V_per_m2": 2.06, "asymmetry": 0.49}, "Te": {"Vzz_1e21_V_per_m2": 59.7, "asymmetry": 0.19}, "S1": {"Vzz_1e21_V_per_m2": 15.0, "asymmetry": 0.06, "Vzz_axis": "at 13° to its shortest bond (to P)", "isotope": "33S", "quadrupole_coupling_size_MHz": 25.2, "highest_NQR_line_MHz": 12.6}, "S2": {"Vzz_1e21_V_per_m2": 17.0, "asymmetry": 0.5, "Vzz_axis": "towards a neighbouring P", "isotope": "33S", "quadrupole_coupling_size_MHz": 28.5, "highest_NQR_line_MHz": 14.8}}}, "structure": {"cell": {"a": 11.77, "b": 7.607, "c": 6.243, "beta": 90.88}, "sites": [["Cr", "4g", 0, 0.2287, 0], ["P", "4i", 0.1939, 0, 0.1565], ["Te", "4i", 0.4033, 0, 0.222], ["S", "4i", 0.1222, 0, 0.8485], ["S", "8j", 0.1356, 0.2253, 0.2884]], "relaxed_in": "r²SCAN+rVV10", "starting_structure": "a calculated one from the Open Quantum Materials Database"}, "ground_state": {"method": "r²SCAN+rVV10", "program": "dft", "energy_above_hull_meV_per_atom": 70, "magnetic_order": "antiferromagnetic"}, "notes_on_the_results": {"notes": ["By Löwdin's projections, S1's p orbital along the axis of Vzz holds 1.20 electrons, and the two across it 1.63 each on average; S2's p orbital along the axis of Vzz holds 1.18 electrons, and the two across it 1.69 each on average. These counts move charge from anions to cations, so they compare only between sites with like neighbours, and to about 0.03 electron. In our tests such counts followed large changes of a gradient, but not always those of about 10%."]}, "run_times": {"this_property": ["r²SCAN+rVV10 single point with electric field gradients (24 atoms, 108 k-points, spin-polarised): 79 s on 16 vCPUs (AMD EPYC).", "r²SCAN+rVV10 single point (24 atoms, 108 k-points, spin-polarised): 1.8 min on 16 vCPUs (AMD EPYC).", "Together these used 50 vCPU-minutes."]}}